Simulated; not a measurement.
{"formula": "Fe3Co4Ge2", "space_group": "P-3m1", "property": "Bader charges", "method": {"name": "r²SCAN, with Bader's analysis of the density", "program": "our DFT code", "known_error": "In our tests on over 100 crystals, our DFT code's and VASP's mean charges of an element differed by 0.01 e in the median, and by about 0.3 e at most, in perchlorates, where our DFT code's match a calculation with all the electrons."}, "notes": ["Sites are numbered by element in the order of the structure's list, and are given only where an element's atoms differ by 0.05 e or more.", "A Bader charge is not an oxidation state: in a salt it's usually smaller, and in an alloy it also counts how the atoms share the space.", "Our own script averages the atoms' charges, and gives any maximum of the density on a bond between two like atoms of a non-metal or metalloid to those atoms.", "Electrons between the atoms, as in an electride, count as an atom's unless the density has a maximum there.", "The remaining notes are on the crystal's structure and ground state.", "r²SCAN puts the magnetic metals Cr, Fe and Co too low in energy beside many of their compounds, so one that has been made can seem unstable, most of all where that element is among its competing phases.", "r²SCAN can give a metal moments that are too large, or that the real one lacks, and can choose the wrong order."], "values": {"mean_charges_e": {"Fe": 0.32, "Co": -0.16, "Ge": -0.17}, "charges_of_unlike_sites_e": {"Fe1": 0.43, "Fe2": 0.26}, "mean_basin_volumes_Å3": {"Fe": 10.7, "Co": 11.3, "Ge": 13.6}}, "structure": {"cell": {"a": 4.019, "c": 7.465}, "sites": [["Fe", "1a", 0, 0, 0], ["Fe", "2d", "1/3", "2/3", 0.4375], ["Co", "2c", 0, 0, 0.3322], ["Co", "2d", "1/3", "2/3", 0.1077], ["Ge", "2d", "1/3", "2/3", 0.7775]], "relaxed_in": "r²SCAN", "starting_structure": "a calculated one from the Alexandria database"}, "ground_state": {"method": "r²SCAN", "program": "our DFT code", "energy_above_hull_meV_per_atom": 33, "magnetic_order": "ferromagnetic"}, "run_times": {"this_property": ["Our DFT code, r²SCAN single point with Bader charges (9 atoms, 1,029 k-points, spin-polarised): 27 s on 16 vCPUs (AMD EPYC)."]}}